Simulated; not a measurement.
{"material": "amorphous Zr₈₀N₂₀", "nominal_atomic_percent": {"N": 20.0, "Zr": 80.0}, "how_its_cells_were_made": "The learned potential PET-MAD-S 1.6 cooled 6 melts of about 100 atoms (starting temperature 3400 to 3800 K) at 81 to 680 K/ps, with its pressure corrected to DFT's, to 45% of their starting temperature, and then to 300 K in a few ps. VASP, in r²SCAN at one k-point, without spin, then relaxed each glass's atoms and volume at 0 K. Springs keep nitrogen atoms from pairing while a cell is hot, so a real melt might lose that nitrogen as gas. So fast a quench leaves more disorder than a real glass has, and the composition may really crystallise or unmix.", "cells": 4, "density": {"method": "The volume that VASP's r²SCAN gave after the learned potential's quench.", "known_error": "Against 31 measured amorphous metals it was 3% high on average, and its root-mean-square error in a change was 9%.", "g_per_cm3": 6.43}, "resistivity": {"method": "Calculated by the Kubo–Greenwood formula, in r²SCAN without spin, by our plane-wave PAW DFT code, at 500 eV on a shifted 3×3×3 mesh. The formula's delta function is broadened to a half-width of 0.1 eV at 1/e of its height. The cells' conductivities are averaged over the axes and then over the cells. The structure is VASP's relaxed one, with no thermal motion, so the temperature enters only by the Fermi function. Spin–orbit coupling, localisation beyond the cell, and a real sample's impurities, voids and surfaces are left out.", "known_error": "It narrowly missed our bar on 93 measured amorphous metals with under 40% of Mn, Fe and Co. It was about 10% low on average, and the root-mean-square error of the logarithm was 26% (32% among films), against 53% for one constant. By a split made afterwards, the 71 that are based on transition metals give 21% against 28%, with 83% of clearly different pairs in the right order, where our bar is 85%. All ten that measure over 300 µΩ cm came out at 0.4 to 0.7 of that. Only one of the 93 held nitrogen, and none was a boride or phosphide of an early transition metal.", "numerical_tests": "In tests on other cells, a 4×4×4 mesh moved seven resistivities by −2 to +7%. In PBEsol, 200 atoms moved three glasses' by about 1%, and raised a better conductor's by 19%. Our own sum on VASP's matrix elements agreed within 3% in three cells, in r²SCAN and PBEsol.", "cautions": ["Some of these results are doubtful; see the notes after them."], "at_300_k_microohm_cm": 197.0, "its_standard_error_over_the_cells": 8.0, "by_cell_microohm_cm": {"1": 221.0, "2": 193.0, "3": 191.0, "4": 188.0}, "at_other_broadenings_microohm_cm": {"0.05 eV": 204.0, "0.2 eV": 189.0, "0.4 eV": 180.0}, "notes_on_the_results": {"cautions": ["In cells 1, 2 and 3, the program found no broadening at which the conductivity is level at 300 K.", "Among the checked alloys that were calculated at 100 to 200 µΩ cm, one constant did as well as this method (22%), so a small difference from another such alloy may not be real."]}}, "thermal_conductivity": {"method": "The electrons' part is from the same Kubo–Greenwood sums, in r²SCAN without spin, by our plane-wave PAW DFT code. The vibrations' part is by the harmonic theory of Allen and Feldman, in r²SCAN without spin, by our plane-wave PAW DFT code. That relaxed the atoms of cells 1 and 2 again, and found the force constants by perturbation theory, at 500 eV and Γ with the levels smeared by 0.2 eV. They were interpolated to 4×4×4 wavevectors, and the theory's delta function was given a standard deviation of 0.55 to 0.56 meV. The structure is frozen at every temperature. Anharmonicity and the long free paths of sound waves are left out.", "known_error": "It failed our check on 17 totals from laboratories, with a root-mean-square error of the logarithm of 44%, against 42% for a guess from one resistivity for all. Without one paper's three Fe–Sn films, whose values are indirect, those are 27 and 39%. By a split made afterwards, the seven non-magnetic ones, all bulk glasses of Zr or Pd, give 9 and 15%, but are too few to judge by. The electrons' part has the resistivity's error. In five non-magnetic glasses the vibrations' part was 0.4 to 0.8 of what the measured total leaves after the Wiedemann–Franz law. Only room temperature was compared.", "cautions": ["Some of these results are doubtful; see the notes after them."], "total_at_300_k_w_per_m_k": 4.33, "electrons_part_at_300_k_w_per_m_k": 3.78, "their_lorenz_number_v2_per_k2": 2.48e-08, "vibrations_part_at_300_k_w_per_m_k": 0.55, "total_by_temperature_w_per_m_k": {"100 K": 1.68, "150 K": 2.37, "200 K": 3.03, "250 K": 3.68, "300 K": 4.33, "400 K": 5.65, "500 K": 6.99, "600 K": 8.34}, "notes_on_the_results": {"cautions": ["In cell 2, some interpolated modes away from Γ are imaginary, and are left out."]}}, "thermopower": {"method": "The same Kubo–Greenwood sums, in r²SCAN without spin, by our plane-wave PAW DFT code.", "known_error": "It isn't converged in the mesh or the broadening, and halving or doubling that flipped its sign in about a third of 270 alloys. In three papers' nine glasses, eight of them based on Ca or Ga, its sign was right, and its root-mean-square error was 4 µV/K, against 6 for guessing zero. It didn't follow their changes with composition.", "at_300_k_microvolt_per_k": 2.6, "its_standard_error_over_the_cells": 1.0, "at_other_broadenings_microvolt_per_k": {"0.05 eV": 4.7, "0.2 eV": 1.2}}, "density_of_states": {"method": "Our sums over the same levels, in r²SCAN without spin, by our plane-wave PAW DFT code, each broadened by exp(−x²/s²) with s = 0.15 eV, and counting both spins.", "known_error": "It wasn't checked against measurements. A measured Sommerfeld coefficient is larger than the bare one, by the electrons' coupling to vibrations and spins.", "at_the_fermi_level_per_ev_and_atom": 0.81, "bare_sommerfeld_coefficient_mj_per_k2_and_mole_of_atoms": 1.9, "by_depth_below_the_fermi_level_per_ev_and_atom": {"0.5 eV": 0.96, "1 eV": 1.04, "1.5 eV": 1.04, "2 eV": 0.88, "2.5 eV": 0.47, "3 eV": 0.21, "3.5 eV": 0.15, "4 eV": 0.37, "4.5 eV": 0.65, "5 eV": 0.74, "5.5 eV": 0.59, "6 eV": 0.15, "6.5 eV": 0.0, "7 eV": 0.0, "7.5 eV": 0.0, "8 eV": 0.0}}, "thermodynamics": {"method": "Our harmonic sums over the modes of cells 1 and 2, in r²SCAN without spin, by our plane-wave PAW DFT code, at constant volume and with no part for electrons or spins.", "known_error": "They weren't checked against measurements. They leave out anharmonicity, expansion, the glass transition and the configurational entropy.", "heat_capacity_j_per_g_k": {"100 K": 0.186, "150 K": 0.237, "200 K": 0.267, "250 K": 0.284, "300 K": 0.296, "400 K": 0.309, "500 K": 0.316, "600 K": 0.32}, "vibrational_entropy_at_300_k_j_per_k_and_mole_of_atoms": 31.3, "zero_point_energy_mev_per_atom": 38.9}, "notes_on_the_results": {"remarks": ["2 of the 6 melts showed Bragg peaks at first, and ended amorphous only when cooled again, faster.", "2 of the 6 melts ended with crystallites or stacked layers, and are left out."]}, "run_times": ["r²SCAN ground state and Kubo–Greenwood sums in our DFT code, 4 runs (100 atoms): 255 to 272 s each on 16 vCPUs (AMD EPYC).", "r²SCAN relaxation, perturbation theory and Allen–Feldman sums in our DFT code, 2 runs (100 atoms): 2,685 to 3,113 s each on 16 vCPUs (AMD EPYC)."]}